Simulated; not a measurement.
{"what": "The least recoil energy that knocks ZrCl off a surface, as in sputtering and in the ion step of plasma atomic layer etching", "surface": "bare monoclinic ZrO₂(-111), then modified (O replaced by 2 Cl: 1 in the cell, or 0.8 per nm²)", "kick": "It's given to the group ZrCl, led by its Zr, with ligands that it shared with its neighbours, along the outward normal. All its atoms get the same velocity, whereas a real collision usually hits one. Of a recoil of the Zr alone, only 72% would be the motion of the group as a whole, so its threshold could be quite different.", "series": "Other records change the material, its ending, the modifier, its coverage, the kicked atoms or the angle.", "method": "Born–Oppenheimer molecular dynamics in plane-wave PAW DFT, with r²SCAN in VASP, a cutoff of 400 eV and no dipole correction. It has Γ alone, Gaussian smearing of 0.08 eV, whose free energy it follows, and the PAW files Cl, O and Zr_sv.", "search": "The kicked atoms are given one common velocity, and the rest start still, at 0 K. Velocity Verlet moves them on VASP's forces, with no thermostat and a time step that keeps each move under about 0.1 Å. As bonds stretch, the electrons are solved again from spin-polarised starts, and a lower state is taken. A trial near the threshold then goes back to about where that state became the lower. The energy that it still gains is added to the outward motion of the kicked atoms and their ligands. A trial ends once the leading atom has turned back, or has come clear, with whatever it carries, by 2.5 Å more than the covalent radii's sum and at least 4 Å, or by 0.8 Å less once it's over the whole slab and pulled by under 0.2 eV/Å. One that does neither in 1.6 ps or 700 steps, or that nears the slab's next image, counts as not leaving. One that is clear counts as leaving if it has energy to spare. That is its kinetic energy along the normal, less the binding that remains and the numerical drift of the total energy, of which a hot molecule, or one with atoms that weren't kicked, is charged only its rise's share. The binding comes from the slab and the fragment calculated apart, each neutral and as it stands. Kicks are tried until one that takes it off and one that doesn't lie within 6%. That assumes that a stronger kick never does less, which can fail where the atom runs into others or can take them with it. Where that seemed likely, a weaker kick was tried too.", "limits": "This is one site and one direction, and counts only the first flight. What leaves is taken to be neutral, and the electrons stay in their lowest state that was found. Their total spin is free to change, which a real flight may be too quick for, and would then cost more. There are no vibrations, which would spread the threshold, and no spin–orbit coupling, which would lower it for a heavy open-shell atom. It isn't the ion energy at which sputtering begins, since an ion passes on only part of its energy, and that has to be turned outwards.", "check_against_measurements": "Three thresholds in r²SCAN were checked against electron-beam damage. A threshold's largest part is the energy to free an atom, which was checked by 24 elements' cohesive energies, without zero-point or spin–orbit terms. In r²SCAN those are a mean of 0.36 eV (6%) off, and the differences between elements 0.51 eV (25%), of which 94% have the right sign. The three thresholds meet the marks that were set beforehand, and those differences miss theirs, of 20%. Neither check has a surface of this sort, so it's unchecked.", "slab": "Zr₃₆Cl₂O₇₁, over 133 Å². The slab was cut from the bulk crystal, with 3 trilayers, of which the lowest is held. Its back is bare and relaxed. The modified layer is the lowest, in r²SCAN+rVV10 in our DFT code, of those that learned potentials proposed after 6,002 trial structures. A plasma leaves a layer that is less ordered, and often thicker. Its lattice is r²SCAN+rVV10's, from our DFT code. Its free atoms were relaxed in r²SCAN in VASP, to a largest force of 0.04 eV/Å.", "threshold_in_r²SCAN": {"eV": 22.9, "between_eV": [21.95, 23.16], "found": "where the spare energy vanishes, by interpolation", "the_Zr_leaves_just_above_it_as": "ZrCl₂O"}, "the_kicked_atoms": {"about": "In r²SCAN, before the kick. Bonds are judged by distance, up to 1.25 times the covalent radii's sum, but none is counted between a compound's cations, and only one for an H on a non-metal. Bader's charges scatter by about 0.1 e between like atoms.", "kicked_mass_Da": 126.7, "depth_of_the_Zr_under_the_highest_atom_Å": 1.75, "bonds_to_the_rest_Å": {"Zr–O": [2.05, 2.09, 2.15, 2.18, 2.21], "Zr–Cl": [2.99], "Cl–Zr": [2.69]}, "bonds_within_the_group_Å": {"Zr–Cl": [2.59]}, "in_the_way": "Going straight, a kicked Zr would pass 2.42 Å from Cl 108. They're 2.99 Å apart at rest, and their covalent radii sum to 2.77. That atom is carried off too.", "Bader_charges_e": {"the_kicked_Zr": 2.63, "the_whole_group": 1.92, "mean_of_the_atoms_that_hold_it": {"Cl": -0.71, "O": -1.31, "Zr": 2.62}}, "the_slab's_gap_on_these_k_points_eV": 4.08}, "frozen_removal_energy": {"about": "The energy to take the kicked atoms far away with every atom frozen, theirs and the slab's, as single points on the r²SCAN structure. The slab and the free atoms are each neutral, and each the lowest that a few starting spins led to. The other methods start from r²SCAN's electronic states, and only rVV10 has long-range dispersion. Nothing relaxes, so it's more than a desorption energy.", "eV": {"r²SCAN": 20.29, "r²SCAN+rVV10": 20.75, "PBEsol": 20.4, "RPBE": 18.03, "HSE06": 20.59}, "the_methods": "agree that it costs energy", "spread_eV": 2.73, "spread_%_of_r²SCAN's": 13.4, "moments_in_r²SCAN_μB": {"free ZrCl": 3, "the slab that is left": 3.0}}, "trials_in_r²SCAN": [{"kick_eV": 18.7, "outcome": "the Zr turned back", "after_fs": 268, "steps_calculated": 120, "highest_rise_of_the_group's_centre_Å": 3.69, "drift_of_the_total_energy_%_of_the_kick": 4.5}, {"kick_eV": 20.81, "outcome": "the Zr turned back", "after_fs": 309, "steps_calculated": 154, "highest_rise_of_the_group's_centre_Å": 4.33, "drift_of_the_total_energy_%_of_the_kick": 3.6}, {"kick_eV": 21.95, "outcome": "ZrCl₂O comes clear, but would fall back", "after_fs": 480, "steps_calculated": 251, "highest_rise_of_the_group's_centre_Å": 4.85, "binding_that_remains_eV": 0.04, "spare_eV": -0.27, "drift_of_the_total_energy_%_of_the_kick": 5.6}, {"kick_eV": 23.16, "outcome": "ZrCl₂O leaves", "after_fs": 337, "steps_calculated": 184, "highest_rise_of_the_group's_centre_Å": 5.62, "binding_that_remains_eV": 0.01, "spare_eV": 0.07, "drift_of_the_total_energy_%_of_the_kick": 3.0}, {"kick_eV": 25.78, "outcome": "ZrCl₂O leaves", "after_fs": 205, "steps_calculated": 120, "highest_rise_of_the_group's_centre_Å": 5.22, "kinetic_energy_along_the_normal_eV": 1.62, "spare_eV": 1.17, "gained_by_changes_of_spin_state_eV": 0.04, "drift_of_the_total_energy_%_of_the_kick": 1.2}, {"kick_eV": 27.2, "outcome": "ZrCl₂ leaves", "after_fs": 191, "steps_calculated": 92, "highest_rise_of_the_group's_centre_Å": 5.68, "kinetic_energy_along_the_normal_eV": 2.16, "binding_that_remains_eV": 1.13, "spare_eV": 1.0, "gained_by_changes_of_spin_state_eV": 0.04, "drift_of_the_total_energy_%_of_the_kick": 0.1}, {"kick_eV": 28.7, "outcome": "ZrCl₂ leaves", "after_fs": 167, "steps_calculated": 92, "highest_rise_of_the_group's_centre_Å": 5.76, "kinetic_energy_along_the_normal_eV": 3.95, "binding_that_remains_eV": 1.16, "spare_eV": 2.73, "gained_by_changes_of_spin_state_eV": 0.01, "drift_of_the_total_energy_%_of_the_kick": 0.3}], "the_slowest_flight_that_left": {"about": "In r²SCAN, after the kick of 23.16 eV. The rise, the kinetic energy and the pull are along the normal, for the centre of mass of the kicked atoms with any ligands that hung on them, less any that have broken away. Their moment is that within the PAW spheres, which hold only part of it.", "columns": ["fs", "rise_Å", "kinetic_energy_eV", "the_cell's_potential_energy_eV", "pull_back_eV_per_Å", "moment_μB"], "rows": [[8.95, 0.52, 21.51, 1.59, 5.27, 0.0], [18.5, 1.05, 18.21, 4.31, 6.95, 0.0], [28.59, 1.55, 14.63, 6.7, 7.12, 0.0], [39.24, 2.03, 11.27, 8.79, 7.21, 0.0], [52.32, 2.52, 7.6, 11.16, 7.64, 0.0], [70.12, 3.03, 3.64, 13.43, 7.66, 0.0], [100.57, 3.52, 1.22, 14.62, -9.48, 0.0], [145.59, 4.0, 0.37, 16.81, -6.28, 0.0], [191.59, 4.51, 0.82, 17.13, 1.14, 0.0], [235.01, 5.01, 0.72, 17.16, 6.81, 0.0], [298.21, 5.5, 0.17, 17.2, -1.11, 0.0]], "as_ZrCl₂O_comes_clear": {"angle_from_the_normal_deg": 61, "kinetic_energy_of_its_sideways_motion_eV": 1.01, "kinetic_energy_of_its_rotation_and_vibration_eV": 2.1, "kinetic_energy_of_the_slab_eV": 3.85, "largest_move_of_an_atom_of_the_slab_Å": 0.89}}, "tests_of_the_method": {"The frozen removal energy in r²SCAN on a shifted 2×2 mesh": {"eV": 20.33, "difference_eV": 0.04, "difference_%": 0.2}}, "structure": {"about": "In Å, with atoms counted from 0.", "cell": [[11.97, 0.0, 0.0], [-4.981, 11.115, 0.0], [0.0, 0.0, 23.6]], "symbols": ["O", "O", "O", "O", "O", "O", "O", "O", "O", "Zr", "Zr", "Zr", "O", "O", "O", "Zr", "Zr", "Zr", "Zr", "Zr", "Zr", "O", "O", "O", "Zr", "Zr", "Zr", "O", "O", "O", "O", "O", "O", "O", "O", "O", "O", "O", "O", "O", "O", "O", "O", "O", "O", "Zr", "Zr", "Zr", "O", "O", "O", "Zr", "Zr", "Zr", "Zr", "Zr", "Zr", "O", "O", "O", "Zr", "Zr", "Zr", "O", "O", "O", "O", "O", "O", "O", "O", "O", "O", "O", "O", "O", "O", "O", "O", "O", "O", "Zr", "Zr", "Zr", "O", "O", "O", "Zr", "Zr", "Zr", "Zr", "Zr", "Zr", "O", "O", "O", "Zr", "Zr", "Zr", "O", "O", "O", "O", "O", "O", "O", "O", "Cl", "Cl"], "positions": [[-3.298, 10.642, 2.0], [2.352, 6.937, 2.0], [8.003, 3.232, 2.0], [5.032, 4.147, 2.446], [10.682, 0.442, 2.446], [-0.619, 7.852, 2.446], [4.436, 0.532, 2.537], [5.106, 7.942, 2.537], [-1.214, 4.237, 2.537], [-1.773, 9.757, 2.899], [3.877, 6.052, 2.899], [9.528, 2.347, 2.899], [2.582, 4.364, 2.926], [8.232, 0.659, 2.926], [-3.069, 8.069, 2.926], [3.832, 2.599, 3.155], [4.501, 10.009, 3.155], [-1.819, 6.304, 3.155], [0.657, 3.833, 3.431], [6.307, 0.128, 3.431], [6.976, 7.538, 3.431], [1.8, 2.027, 3.142], [2.47, 9.437, 3.142], [8.12, 5.732, 3.142], [0.589, 0.353, 3.428], [1.258, 7.762, 3.428], [6.909, 4.058, 3.428], [5.876, 2.143, 3.948], [6.546, 9.553, 3.948], [0.226, 5.848, 3.948], [0.108, 9.667, 4.149], [5.758, 5.962, 4.149], [-0.562, 2.257, 4.149], [-2.708, 10.508, 4.498], [2.943, 6.803, 4.498], [8.593, 3.098, 4.498], [3.775, 2.974, 5.147], [4.444, 10.355, 5.144], [-1.875, 6.676, 5.135], [1.05, 3.919, 5.521], [6.698, 0.224, 5.514], [7.359, 7.622, 5.523], [0.252, 0.313, 5.741], [0.905, 7.715, 5.744], [6.568, 4.024, 5.745], [5.535, 2.082, 6.049], [6.214, 9.485, 6.052], [-0.095, 5.774, 6.063], [4.249, 0.476, 6.179], [4.929, 7.88, 6.263], [-1.396, 4.17, 6.173], [0.405, 9.712, 6.308], [6.027, 6.017, 6.342], [-0.272, 2.299, 6.298], [-2.675, 11.032, 6.525], [2.942, 7.306, 6.528], [8.628, 3.591, 6.486], [-1.542, 9.135, 6.645], [4.097, 5.436, 6.616], [9.74, 1.727, 6.597], [2.79, 3.851, 6.796], [8.442, 0.124, 6.766], [-2.838, 7.552, 6.745], [1.786, 1.901, 7.093], [2.454, 9.302, 7.07], [8.091, 5.591, 7.092], [1.657, 5.692, 7.31], [7.303, 1.994, 7.303], [-3.995, 9.397, 7.3], [4.568, 2.943, 7.679], [5.259, 10.391, 7.662], [-1.16, 6.567, 7.654], [0.459, 10.33, 8.31], [6.105, 6.482, 8.456], [-0.243, 2.819, 8.331], [-2.392, 11.059, 8.668], [3.302, 7.359, 8.677], [8.937, 3.667, 8.633], [2.448, 3.78, 8.906], [8.12, 0.068, 8.861], [-3.186, 7.45, 8.866], [1.465, 1.85, 9.398], [2.077, 9.256, 9.421], [7.883, 5.459, 9.25], [0.251, 0.161, 9.714], [0.809, 7.635, 9.261], [6.615, 3.902, 9.685], [2.057, 5.804, 9.505], [7.704, 2.066, 9.387], [-3.62, 9.467, 9.386], [4.552, 3.311, 9.657], [5.212, 10.747, 9.64], [-1.124, 7.041, 9.627], [5.813, 1.55, 9.964], [6.427, 8.902, 9.875], [0.131, 5.305, 9.969], [-0.519, 10.992, 9.916], [4.972, 7.322, 9.94], [-1.144, 3.568, 9.947], [-1.741, 9.07, 10.258], [4.114, 5.286, 10.097], [9.579, 1.695, 10.267], [3.331, 1.753, 10.372], [4.018, 9.242, 10.308], [-2.332, 5.438, 10.35], [0.367, 2.678, 10.834], [0.959, 10.034, 10.829], [6.796, 6.392, 11.532], [2.562, 7.076, 11.691]], "held_atoms": [0, 1, 2, 3, 4, 5, 6, 7, 8, 9, 10, 11, 12, 13, 14, 15, 16, 17, 18, 19, 20, 21, 22, 23, 24, 25, 26, 27, 28, 29, 30, 31, 32, 33, 34, 35], "kicked_atoms": [97, 107], "direction_of_the_kick": [0, 0, 1], "moves_of_over_0.2_Å_by_the_end_of_the_trial_at_23.16_eV": {"O 48": [0.05, 0.0, 0.25], "O 63": [-0.01, 0.11, 0.27], "O 65": [0.18, -0.03, -0.15], "O 66": [-0.17, -0.19, 0.03], "O 70": [-0.13, -0.06, -0.14], "O 71": [0.15, 0.2, -0.1], "O 72": [-0.1, -0.73, 0.06], "O 73": [-0.02, -0.6, -0.16], "O 74": [-0.14, -0.29, 0.07], "O 75": [-0.18, -0.11, 0.11], "O 76": [-0.36, -0.14, 0.06], "O 77": [-0.26, 0.05, 0.08], "O 78": [0.3, 0.11, 0.5], "O 79": [-0.11, -0.22, -0.03], "O 80": [0.03, -0.21, -0.09], "Zr 81": [-0.16, -0.23, 0.09], "Zr 82": [0.08, -0.23, 0.03], "O 84": [-0.06, -0.26, 0.01], "O 85": [-0.03, -0.19, 0.83], "O 86": [-0.13, -0.28, 0.43], "Zr 87": [-0.28, -0.1, -0.18], "Zr 89": [-0.16, -0.3, 0.1], "Zr 90": [-0.04, -0.45, 0.06], "Zr 91": [-0.17, -0.13, -0.17], "Zr 92": [-0.1, -0.18, -0.01], "O 93": [-0.19, -0.32, -0.54], "O 94": [0.37, -0.8, 0.08], "O 95": [-0.21, -0.24, -0.39], "Zr 96": [-0.06, -0.46, -0.08], "Zr 97": [-2.33, 1.63, 6.01], "Zr 98": [-0.14, -0.24, -0.03], "O 99": [-0.04, -0.21, 0.06], "O 100": [-0.26, 2.2, 7.17], "O 101": [-0.19, -0.04, -0.06], "O 102": [-0.07, -0.33, 0.14], "O 105": [-0.24, -0.24, 0.09], "Cl 107": [-3.1, 4.67, 4.62], "Cl 108": [0.17, 1.14, 2.13]}}, "run_times": ["r²SCAN relaxation in VASP (109 atoms): 788 s on 32 vCPUs (AMD EPYC).", "single point in VASP (r²SCAN), 9 runs (105 to 109 atoms): 119 to 2,572 s each on 32 vCPUs (AMD EPYC, Intel Xeon).", "single points of a free atom or molecule in VASP, in several spin states (r²SCAN), 6 runs (2 to 4 atoms): 157 to 315 s each on 16 vCPUs (AMD EPYC, Intel Xeon).", "a leg of a r²SCAN trajectory in VASP, 34 runs (109 atoms): 790 to 6,611 s each on 32 vCPUs (AMD EPYC, Intel Xeon).", "single points in VASP (r²SCAN, r²SCAN+rVV10, PBEsol, RPBE), 2 runs (107 to 109 atoms): 293 to 746 s each on 32 vCPUs (AMD EPYC).", "single points of a free atom or molecule in VASP, in several spin states (r²SCAN, r²SCAN+rVV10, PBEsol, RPBE) (2 atoms): 495 s on 16 vCPUs (AMD EPYC).", "r²SCAN single point in VASP, with Bader's charges by critic2 (109 atoms): 149 s on 32 vCPUs (Intel Xeon).", "single points in VASP (r²SCAN, HSE06), 2 runs (107 to 109 atoms): 885 to 4,310 s each on 32 vCPUs (AMD EPYC).", "single points of a free atom or molecule in VASP, in several spin states (r²SCAN, HSE06) (2 atoms): 584 s on 16 vCPUs (Intel Xeon)."]}